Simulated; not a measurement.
{"formula": "P4O10", "space_group": "R3c", "property": "relaxed structure and ground state", "method": {"name": "LDA", "program": "dft", "in_general": "The crystal is relaxed with density functional theory in a plane-wave PAW code, using LDA, the local density approximation, with spin. DFT starts from a learned potential's guess (PET-MAD or PET-OMat) where that lies near the starting structure, and from the starting structure too where the guess goes far. A few collinear magnetic orders are tried wherever a moment survives, and the relaxation keeps the starting symmetry unless such an order lowers it. All this is at 0 K, for perfectly ordered crystals, without zero-point energy, spin–orbit coupling, a Hubbard U or long-range dispersion forces.", "caveats": ["Its PAW files were made for PBE, and in tests two programs' LDA formation energies typically differed by 0.01 eV per atom, and by 0.02 in oxides."]}, "notes": ["Its formula, as written here, counts as 2 formula units."], "structure": {"cell": {"a": 9.932, "c": 13.221}, "sites": [["P", "6a", 0, 0, 0], ["P", "18b", 0.0111, 0.1679, 0.1731], ["O", "6a", 0, 0, 0.3912], ["O", "18b", 0.0119, 0.1501, 0.053], ["O", "18b", 0.0206, 0.309, 0.2094], ["O", "18b", 0.1494, 0.01, 0.7064]], "relaxed_in": "LDA", "starting_structure": "a measured one from the Crystallography Open Database", "before_relaxation": {"space_group": "R3c", "cell": {"a": 10.229, "c": 13.526}, "sites": [["P", "6a", 0, 0, 0], ["P", "18b", 0.0152, 0.1641, 0.1688], ["O", "6a", 0, 0, 0.3883], ["O", "18b", 0.0169, 0.1468, 0.0515], ["O", "18b", 0.0275, 0.2974, 0.207], ["O", "18b", 0.1417, 0.0169, 0.7004]]}}, "values": {"volume_Å3_per_atom": 13.45, "density_g_per_cm3": 2.5, "formation_energy_eV_per_atom": -2.232, "band_gap_eV": 5.75, "least_direct_gap_eV": 5.78, "magnetic_order": "none"}, "measured": ["Measured at an unlisted temperature: a = 10.229 Å and c = 13.526 Å (Cruickshank, Acta Crystallographica 17, 677, 1964; COD 2310555). The relaxed volume is 7.8% smaller. In the measured cell, the relaxed fractional coordinates put every atom within 0.17 Å of its measured place."], "notes_on_the_results": {"notes": ["Relaxed P₄O₁₀ (its formula unit is taken as P₂O₅): space group R3c, 28 atoms in the primitive cell, 13.45 Å³ per atom, 2.50 g/cm³", "Neighbours: P1 has 4 O (1 at 1.44 and 3 at 1.60 Å). P2 has 4 O (1 at 1.44, 1 at 1.59 and 2 at 1.60 Å). O1 has 1 P at 1.44 Å. O2 has 2 P at 1.60 Å (122° apart). O3 has 1 P at 1.44 Å. O4 has 2 P at 1.59 and 1.60 Å (123° apart).", "The strongest bonds, judged by their lengths, form separate P₄O₁₀ groups, and the shortest contact between those is O–O at 2.83 Å.", "DFT ends in this structure both from the starting structure and from a learned potential's guess.", "Formation energy: −2.232 eV per atom, from black P (space group Cmce; measured enthalpies usually start from red P or else from white P, which lies higher) and O₂ molecules.", "Magnetism: no moments survive from a start with parallel spins.", "Band gap (LDA): 5.75 eV, indirect, from a point near k = (0, 0.57, 0.33) to Γ. The least direct gap is 5.78 eV, at Γ. Here k is in the reciprocal axes of the conventional cell."]}, "run_times": {"this_calculation": ["LDA single point, 2 runs (28 atoms, 3×3×3 k-mesh, spin-polarised): 32 to 33 s each on 4 vCPUs (Intel Xeon).", "LDA relaxation, 3 runs (28 atoms, 3×3×3 k-mesh): from 11 s (5 steps) to 38 s (8 steps) on 4 vCPUs, summing to 69 s.", "LDA relaxation (28 atoms, 108 k-points, 2 steps): 6 s on 16 vCPUs (AMD EPYC).", "LDA single point with band energies (28 atoms, 32 k-points, bands at 43 k-points): 7 s on 16 vCPUs (AMD EPYC).", "LDA single point with band energies (28 atoms, 32 k-points, bands at 14 k-points): 32 s on 4 vCPUs (Intel Xeon).", "Together these used 15 vCPU-minutes."]}}